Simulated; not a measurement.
{"formula": "BSb", "space_group": "F-43m", "property": "relaxed structure and ground state", "method": {"name": "B3LYP", "program": "dft", "in_general": "The crystal is relaxed with density functional theory in a plane-wave PAW code, using B3LYP, a hybrid functional that was fitted to molecules, with a fifth of exact exchange, with spin. DFT starts from a learned potential's guess (PET-MAD or PET-OMat) where that lies near the starting structure, and from the starting structure too where the guess goes far. A few collinear magnetic orders are tried wherever a moment survives, and the relaxation keeps the starting symmetry unless such an order lowers it. All this is at 0 K, for perfectly ordered crystals, without zero-point energy, spin–orbit coupling, a Hubbard U or long-range dispersion forces. Here r²SCAN relaxes each crystal first and searches its magnetic orders. B3LYP then relaxes it again on a coarser k-mesh, and its energy is corrected to the usual mesh by the change that r²SCAN shows between the two. In HSE06, where we tested it, that leaves an error of about 2 meV per atom in an insulator, and up to 20 in a metal. Where both functionals give a crystal no moments and a gap of over 0.15 eV, and r²SCAN shows that the coarser mesh displaces its structure, that is corrected in the same way."}, "values": {"volume_Å3_per_atom": 18.51, "density_g_per_cm3": 5.95, "band_gap_eV": 1.89, "least_direct_gap_eV": 3.55, "magnetic_order": "none"}, "structure": {"cell": {"a": 5.291}, "sites": [["B", "4a", 0, 0, 0], ["Sb", "4c", 0.25, 0.25, 0.25]], "relaxed_in": "B3LYP", "starting_structure": "a calculated one from the Materials Project", "before_relaxation": {"space_group": "F-43m", "cell": {"a": 5.282}, "sites": [["B", "4a", 0, 0, 0], ["Sb", "4c", 0.25, 0.25, 0.25]]}}, "notes_on_the_results": {"notes": ["Relaxed BSb: space group F-43m, 2 atoms in the primitive cell, 18.51 Å³ per atom, 5.95 g/cm³", "Neighbours: B has 4 Sb at 2.29 Å. Sb has 4 B at 2.29 Å [SbB₄ tetrahedron]. The shortest Sb–Sb distance is 3.74 Å.", "Elemental Sb couldn't be calculated in B3LYP, so there is no formation energy.", "Magnetism: no moments.", "r²SCAN had relaxed the crystal to 18.07 Å³ per atom.", "Band gap (B3LYP): 1.89 eV, indirect, from Γ to a point near k = (0.86, 0, 0). The least direct gap is 3.55 eV, at Γ. On this structure r²SCAN's gap is 0.89 eV, from Γ to X, and its least direct gap is 2.65 eV. Here k is in the reciprocal axes of the conventional cell."]}, "run_times": {"this_calculation": ["The learned potential PET-MAD, first guess at the structure, which DFT may not use (2 atoms): 13 s on 4 vCPUs (AMD EPYC).", "r²SCAN single point, 4 runs (2 atoms): from 7 s (6×6×6 k-mesh, spin-polarised) to 11 s (1,024 k-points) on 4 vCPUs (Intel Xeon), summing to 37 s.", "r²SCAN relaxation (2 atoms, 8×8×8 k-mesh, 4 steps): 6 s on 4 vCPUs (Intel Xeon).", "B3LYP relaxation (2 atoms, 6×6×6 k-mesh, 4 steps): 14 s on 16 vCPUs (Intel Xeon).", "r²SCAN single point with band energies, 2 runs (2 atoms, 9×9×9 k-mesh): 11 s (bands at 108 k-points) and 14 s (bands at 6 k-points) on 4 vCPUs (Intel Xeon).", "B3LYP single point (2 atoms, 7×7×7 k-mesh): 10 s on 16 vCPUs (Intel Xeon).", "B3LYP single point with band energies (2 atoms, 7×7×7 k-mesh, bands at 2 k-points): 18 s on 16 vCPUs (Intel Xeon).", "Together these used 17 vCPU-minutes."]}}